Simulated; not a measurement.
{"formula": "MnNi2AgN", "space_group": "P4/mmm", "property": "magnetocrystalline anisotropy and orbital moments", "method": {"name": "r²SCAN with spin–orbit coupling, in the projected form, by second variation, summed by tetrahedra", "program": "dft", "known_error": "On 20 ferromagnetic metals in our tests, given their measured structures and orders, it had the measured easy direction for 16 and the anisotropy constant within a factor of two for 10, but another order can reverse its sign. r²SCAN has no unique form for spins that can tilt. On 60 random magnets with small cells, in the DFT code but with smearing, older PAW data and coarser k-meshes, the spin–orbit part in its multicollinear form, which we trust less, differed from the projected form's by a median of 21%, and had the other sign for 6. In the projected form, second variation came within 10% of self-consistent runs for 56 of the 58 of those that had both."}, "notes": ["In the calculated order, spins are opposed in all of the Mn–Mn pairs at 3.85 Å and in none at 3.89 Å. The real crystal's pattern can be another.", "The anisotropy is for 0 K, and includes the dipolar energy. We haven't tested the orbital moments against measurements.", "The remaining notes are on the crystal's structure and ground state.", "r²SCAN can give a metal moments that are too large, or that the real one lacks, and can choose the wrong order."], "values": {"anisotropy_constant_MJ_per_m3": -1.55, "anisotropy_energy_meV_per_magnetic_atom": -0.56, "easy_plane_at_right_angles_to": "c", "direction_is_clear_of_the_k_point_error": true, "orbital_moments_μB": {"spins along c": {"Mn": 0.004}, "spins along a": {"Mn": 0.006}}}, "structure": {"cell": {"a": 3.849, "c": 3.894}, "sites": [["Mn", "1a", 0, 0, 0], ["Ni", "2e", 0, 0.5, 0.5], ["Ag", "1c", 0.5, 0.5, 0], ["N", "1b", 0, 0, 0.5]], "relaxed_in": "r²SCAN", "starting_structure": "a calculated one from the Alexandria database"}, "ground_state": {"method": "r²SCAN", "program": "dft", "energy_above_hull_meV_per_atom": 74, "magnetic_order": "antiferromagnetic"}, "notes_on_the_results": {"notes": ["Spin–orbit coupling is added to the collinear state by second variation. In r²SCAN the spin moments within atomic spheres are Mn ±3.24, N ±0.10 μB.", "The spins lie in the plane at right angles to c. Along c they cost 0.56 meV per magnetic atom more, so K = −1.55 MJ/m³, to within about 0.02 from the k-points and how they are summed.", "In meV per magnetic atom, the energy along a less that along c is made of −0.58 from spin–orbit coupling in second variation with smearing, −0.02 from removing the smearing and +0.04 from the dipolar fields between the atoms (without a sample's shape). Half the change in each element's spin–orbit energy is Mn −0.45, Ni −0.12, Ag −0.01, N +0.00. That splits what two elements cause together equally between them, and would add up to the first part if second order were exact.", "Orbital moments are means over a site's atoms, projected on orthogonalised (Löwdin) atomic orbitals, in second variation, and positive where parallel to the atom's spin.", "The dipolar part is summed over the spin density of the run without spin–orbit coupling. It leaves out each atom's field on itself, taking an atom to be all the points that lie nearest to it. With touching spheres as the atoms, it would be +0.01 meV per magnetic atom, in place of +0.04.", "In its projected form, r²SCAN sees the spin density only along the direction that is being tested, so a tilt of the spins away from that direction has no exchange field.", "The finest k-mesh has 3,456 points. The directions' energies are summed on it by tetrahedra, which have no smearing but converge more slowly with the k-mesh. The density, the spin and orbital moments and the elements' shares have a Gaussian smearing of 0.1 eV. The PAW data and the cutoff, of 561 eV, are the defaults of the DFT code."]}, "run_times": {"this_property": ["r²SCAN single point (10 atoms, 432 k-points, spin-polarised): 29 s on 4 vCPUs (Intel Xeon).", "NumPy and SciPy, dipolar sum over the spin density: 5 s on 4 vCPUs (Intel Xeon).", "r²SCAN single point with force-theorem magnetic anisotropy, continued from the converged state (10 atoms, 432 k-points, 3,456-point k-mesh for the non-self-consistent bands, spin-polarised): 4.0 min on 4 vCPUs (Intel Xeon).", "Together these used 18 vCPU-minutes."]}}